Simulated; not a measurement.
{"formula": "Ra2CuAmO6", "space_group": "I4/mmm", "property": "Bader charges", "method": {"name": "r²SCAN+U (U = 3 eV on Cu), with Bader's analysis of the density", "program": "our DFT code", "known_error": "In our tests on over 100 crystals, our DFT code's and VASP's mean charges of an element differed by 0.01 e in the median, and by about 0.3 e at most, in perchlorates, where our DFT code's match a calculation with all the electrons."}, "notes": ["Sites are numbered by element in the order of the structure's list, and are given only where an element's atoms differ by 0.05 e or more.", "A range is over the atoms of one site, which the magnetic order or its distortion makes unlike.", "A Bader charge is not an oxidation state: in a salt it's usually smaller, and in an alloy it also counts how the atoms share the space.", "Our own script averages the atoms' charges, and gives any maximum of the density on a bond between two like atoms of a non-metal or metalloid to those atoms.", "The values leave out spin–orbit coupling.", "The remaining notes are on the crystal's structure and ground state.", "Nearly all the compounds of Am and Ra from which the hull is built are copies of like elements' compounds, so a missing competing phase is likelier than usual.", "A partly filled 5f shell has several states in r²SCAN, and a calculation can end in one that is up to 0.1 eV per atom above the lowest, with another gap and another ranking of the magnetic orders. In our tests against measurement, r²SCAN bound trivalent americium too weakly, by about 0.8 eV for each Am atom, and tetravalent by 0.4. So it can make americium divalent where it really isn't.", "The ground state's moments on americium are the spins alone, without the orbital moments that spin–orbit coupling brings. In trivalent americium, the usual kind, the orbital moment cancels the spin, so americium may really have no moment.", "r²SCAN puts the filled 5f levels of americium too high and the empty ones too low, so the real gap may be much wider than r²SCAN's, as it was by 1.5 to 2 eV in our tests of three dioxides.", "r²SCAN+U can choose the wrong magnetic order, or give one to a crystal that really has none."], "caution": "The crystal's structure or ground state is in some doubt; see the notes after the results.", "structure": {"cell": {"a": 5.811, "c": 9.029}, "sites": [["Ra", "4d", 0, 0.5, 0.25], ["Cu", "2a", 0, 0, 0], ["Am", "2b", 0, 0, 0.5], ["O", "4e", 0, 0, 0.2818], ["O", "8h", 0.2406, 0.2406, 0]], "relaxed_in": "r²SCAN+U (U = 3 eV on Cu)", "starting_structure": "a guess, made by putting other elements into another crystal's structure, with its cell estimated from like compounds, by learned potentials and a fit to DFT's volumes"}, "values": {"mean_charges_e": {"Ra": 1.64, "Cu": 1.21, "Am": 2.43, "O": -1.15}, "charges_of_unlike_sites_e": {"O1": -1.11, "O2": {"from": -1.22, "to": -1.13}}, "mean_basin_volumes_Å3": {"Ra": 25.2, "Cu": 9.7, "Am": 13.3, "O": 13.2}}, "ground_state": {"method": "r²SCAN+U", "program": "our DFT code", "energy_above_hull_meV_per_atom": 0, "magnetic_order": "antiferromagnetic"}, "notes_on_the_results": {"notes": ["The remaining notes are on the crystal's structure and ground state.", "A distortion to a lower symmetry strains the crystal by up to 0.4% and shifts atoms by up to 0.04 Å, which is averaged out in the structure that is given."]}, "run_times": {"this_property": ["Our DFT code, r²SCAN+U single point with Bader charges (20 atoms, 144 k-points, spin-polarised): 51 s on 16 vCPUs (Intel Xeon)."]}}